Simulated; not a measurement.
{"formula": "La6SnBi2Te3", "space_group": "C2/m", "property": "relaxed structure and formation energy", "method": {"name": "r²SCAN+rVV10", "program": "dft"}, "notes": ["A learned potential took the relaxation's first steps, and DFT finished it. No distortion of lower symmetry was looked for, except any that an order of spins or orbitals brings, so the crystal may be unstable against one.", "The values with spin–orbit coupling rest on a further run, with no atom moved. All the others leave it out.", "The hull is built from a list of measured and predicted phases of these elements, in the same method. Most of those were relaxed by a learned potential and then loosely by DFT, which in a few left the potential's cell as it was.", "Without spin–orbit coupling, which lowers free atoms of Tl, Pb, Bi and Po, the cohesive energy is too high.", "The states at the Fermi level are averaged over about 0.1 eV.", "A label such as La1 counts that element's sites, in the structure's order.", "Our list of phases has no other structure of this formula, so none was compared."], "structure": {"cell": {"a": 20.144, "b": 4.632, "c": 9.252, "beta": 102.93}, "sites": [["La", "4i", 0.1629, 0, 0.0829], ["La", "4i", 0.167, 0, 0.582], ["La", "4i", 0.5001, 0, 0.2411], ["Sn", "2a", 0, 0, 0], ["Bi", "4i", 0.333, 0, 0.6656], ["Te", "2c", 0, 0, 0.5], ["Te", "4i", 0.332, 0, 0.1666]], "relaxed_in": "r²SCAN+rVV10", "before_relaxation": {"source": "a calculated one from the Alexandria database", "space_group": "C2/m", "cell": {"a": 20.212, "b": 4.655, "c": 9.265, "beta": 102.87}, "sites": [["La", "4i", 0.1631, 0, 0.082], ["La", "4i", 0.1666, 0, 0.5826], ["La", "4i", 0.4998, 0, 0.2419], ["Sn", "2a", 0, 0, 0], ["Bi", "4i", 0.333, 0, 0.6657], ["Te", "2c", 0, 0, 0.5], ["Te", "4i", 0.3319, 0, 0.1666]]}}, "values": {"formation_energy_eV_per_atom": -1.549, "energy_above_hull_meV_per_atom": 9, "cohesive_energy_eV_per_atom": 5.0, "band_gap_eV": 0.0, "states_at_fermi_level_per_eV_per_atom": 0.38, "unenhanced_sommerfeld_coefficient_mJ_per_K2_per_mol_of_atoms": 0.9, "density_g_per_cm3": 6.92, "volume_Å3_per_atom": 35.06, "magnetic_order": "none", "formation_energy_with_spin_orbit_eV_per_atom": -1.542, "band_gap_with_spin_orbit_eV": 0.0, "states_at_fermi_level_with_spin_orbit_per_eV_per_atom": 0.39, "dimensions_of_bonding": 3, "is_polar": false, "nearest_neighbours_Å": {"La–Sn": 3.2, "La–Bi": 3.26, "La–Te": 3.28}, "neighbours": {"La1": "1 Sn at 3.20 Å, 2 Bi at 3.27 Å and 3 Te (2 at 3.29 and 1 at 3.32 Å)", "La2": "3 Bi at 3.26 Å and 3 Te at 3.28 Å", "La3": "2 Sn at 3.22 Å, 1 Bi at 3.28 Å and 3 Te (1 at 3.30 and 2 at 3.33 Å)", "Sn": "6 La (2 at 3.20 and 4 at 3.22 Å) [octahedron]", "Bi": "6 La (3 at 3.26, 2 at 3.27 and 1 at 3.28 Å) [octahedron]", "Te1 and Te2": "6 La at 3.28 to 3.33 Å [TeLa₆ octahedron]"}, "lowest_mixture_of_other_formulas": [{"formula": "La4Bi3Te", "space_group": "I4/mmm", "share_of_atoms": 0.444, "formation_energy_eV_per_atom": -1.465, "structure_is_from": "Alexandria"}, {"formula": "La3SnTe2", "space_group": "C2/c", "share_of_atoms": 0.333, "formation_energy_eV_per_atom": -1.605, "structure_is_from": "Alexandria"}, {"formula": "La4SnTe3", "space_group": "I4/mmm", "share_of_atoms": 0.222, "formation_energy_eV_per_atom": -1.673, "structure_is_from": "Alexandria"}], "energy_above_that_mixture_meV_per_atom": 9}, "notes_on_the_results": {"notes": ["Through its 3 Te, each La shares edges with 3 La, and corners with 9 La (La–Te–La 87 to 180°). That count leaves out Sn and Bi.", "The formation energy is relative to double hcp La, grey Sn, rhombohedral Bi and trigonal Te.", "No lower state came from starting with parallel spins."], "on_the_method": {"known_error": "On compounds with a large volume per atom in our tests, it missed measured formation enthalpies by 0.06 eV per atom and volumes by 1.7% on average. Its competing phases and elements may have used any of our builds. Put on one zero, their energies agreed within 0.13 meV per atom in nine of ten, but about one magnetic run in fifty ended in another state."}}, "run_times": {"relaxation_and_ground_state": ["The learned potential PET-MAD, first guess at the structure, which DFT may not use (12 atoms): 11 s on 4 vCPUs (AMD EPYC).", "r²SCAN+rVV10 single point (12 atoms, 24 k-points, spin-polarised): 26 s on 4 vCPUs (AMD EPYC).", "r²SCAN+rVV10 single point, 3 runs (12 atoms, 96 k-points, light settings): from 9 s to 13 s (spin-polarised) on 16 vCPUs (AMD EPYC), summing to 34 s.", "r²SCAN+rVV10 relaxation, 2 runs (12 atoms): 26 s (96 k-points, 5 steps) and 33 s (240 k-points, 4 steps) on 16 vCPUs (AMD EPYC).", "r²SCAN+rVV10 single point with band energies (12 atoms, 120 k-points, bands at 182 k-points): 34 s on 16 vCPUs (AMD EPYC).", "r²SCAN+rVV10 single point with density of states (12 atoms, 64 k-points, 512-point k-mesh for the density of states): 15 s on 16 vCPUs (AMD EPYC).", "r²SCAN+rVV10+SOC single point with density of states (12 atoms, 64 k-points, 512-point k-mesh for the density of states): 1.7 min on 16 vCPUs (AMD EPYC).", "Together these used 67 vCPU-minutes."]}}